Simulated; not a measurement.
{"series": "Responses to fields and strains: AlN with 3 X on cation sites and 1 cation vacancy, in a cell of 48 formula units, stress-free", "what_changes": "the element X", "about": "These values are gathered from the members' own records, and the series may have further members that aren't given here. A pair of members is compared in the methods that have both. The methods disagree on it if two put it in opposite orders, each by more than any stated margin, and it's otherwise too close to tell if one is within that margin. Signs are counted likewise. A percentage is null where the mean size is within the margin. Agreement between methods doesn't show that they're right.", "quantities": [{"quantity": "the wurtzite phase's static permittivity along c", "methods_and_checks": ["DFT, for one domain at 0 K, from structures that the learned potential PET-MAD proposed. Each functional has its own relaxations. Against measurements, the static permittivity of stress-free cells in r²SCAN+rVV10 had errors of −35 to +15% (9 values) in AlN and its alloys."], "members": [{"member": "Hf", "r²SCAN+rVV10": 10.02, "r²SCAN": 10.02, "PBEsol": 10.75, "LDA": 10.49, "HSE06": 9.98}, {"member": "Zr", "r²SCAN+rVV10": 11.66, "r²SCAN": 11.71, "PBEsol": 12.58, "LDA": 12.25, "HSE06": 11.67}, {"member": "Si", "r²SCAN+rVV10": 9.31, "r²SCAN": 9.33, "PBEsol": 10.0, "LDA": 9.75, "HSE06": 9.31}, {"member": "Ge", "r²SCAN+rVV10": 9.9, "r²SCAN": 9.95, "PBEsol": 10.77, "LDA": 10.51, "HSE06": 10.0}], "agreement": {"margin": 0.05, "all methods": {"on_each_member's_sign": {"agree": 4, "disagree": 0}, "on_each_pair's_order": {"agree": 5, "disagree": 0, "too_close_to_tell": 1}}, "r²SCAN against r²SCAN+rVV10": {"on_each_member's_sign": {"agree": 4, "disagree": 0}, "on_each_pair's_order": {"agree": 6, "disagree": 0}, "mean_difference": 0.03, "mean_absolute_difference_as_percent_of_the_mean_size": 0.3, "mean_absolute_difference_in_changes_between_members_as_percent_of_their_mean_size": 2.5}, "PBEsol against r²SCAN+rVV10": {"on_each_member's_sign": {"agree": 4, "disagree": 0}, "on_each_pair's_order": {"agree": 5, "disagree": 0, "too_close_to_tell": 1}, "mean_difference": 0.802, "mean_absolute_difference_as_percent_of_the_mean_size": 7.9, "mean_absolute_difference_in_changes_between_members_as_percent_of_their_mean_size": 11.6}, "LDA against r²SCAN+rVV10": {"on_each_member's_sign": {"agree": 4, "disagree": 0}, "on_each_pair's_order": {"agree": 5, "disagree": 0, "too_close_to_tell": 1}, "mean_difference": 0.527, "mean_absolute_difference_as_percent_of_the_mean_size": 5.2, "mean_absolute_difference_in_changes_between_members_as_percent_of_their_mean_size": 8.8}, "HSE06 against r²SCAN+rVV10": {"on_each_member's_sign": {"agree": 4, "disagree": 0}, "on_each_pair's_order": {"agree": 5, "disagree": 0, "too_close_to_tell": 1}, "mean_difference": 0.0175, "mean_absolute_difference_as_percent_of_the_mean_size": 0.4, "mean_absolute_difference_in_changes_between_members_as_percent_of_their_mean_size": 6.0}}}, {"quantity": "the wurtzite phase's e33, in C/m²", "methods_and_checks": ["DFT, for one domain at 0 K, from structures that the learned potential PET-MAD proposed. Each functional has its own relaxations. Against measurements, the constants e of stress-free cells in r²SCAN+rVV10 had errors of −13 to +24% (14 values) in AlN and its alloys."], "members": [{"member": "Hf", "r²SCAN+rVV10": 1.71, "r²SCAN": 1.64, "PBEsol": 1.8, "LDA": 1.87, "HSE06": 1.73}, {"member": "Zr", "r²SCAN+rVV10": 2.09, "r²SCAN": 2.06, "PBEsol": 2.2, "LDA": 2.24, "HSE06": 2.13}, {"member": "Si", "r²SCAN+rVV10": 1.51, "r²SCAN": 1.46, "PBEsol": 1.6, "LDA": 1.66, "HSE06": 1.53}, {"member": "Ge", "r²SCAN+rVV10": 1.56, "r²SCAN": 1.51, "PBEsol": 1.65, "LDA": 1.71, "HSE06": 1.59}], "agreement": {"margin": 0.015, "all methods": {"on_each_member's_sign": {"agree": 4, "disagree": 0}, "on_each_pair's_order": {"agree": 6, "disagree": 0}}, "r²SCAN against r²SCAN+rVV10": {"on_each_member's_sign": {"agree": 4, "disagree": 0}, "on_each_pair's_order": {"agree": 6, "disagree": 0}, "mean_difference": -0.05, "mean_absolute_difference_as_percent_of_the_mean_size": 2.9, "mean_absolute_difference_in_changes_between_members_as_percent_of_their_mean_size": 6.3}, "PBEsol against r²SCAN+rVV10": {"on_each_member's_sign": {"agree": 4, "disagree": 0}, "on_each_pair's_order": {"agree": 6, "disagree": 0}, "mean_difference": 0.095, "mean_absolute_difference_as_percent_of_the_mean_size": 5.5, "mean_absolute_difference_in_changes_between_members_as_percent_of_their_mean_size": 3.2}, "LDA against r²SCAN+rVV10": {"on_each_member's_sign": {"agree": 4, "disagree": 0}, "on_each_pair's_order": {"agree": 6, "disagree": 0}, "mean_difference": 0.153, "mean_absolute_difference_as_percent_of_the_mean_size": 8.9, "mean_absolute_difference_in_changes_between_members_as_percent_of_their_mean_size": 1.6}, "HSE06 against r²SCAN+rVV10": {"on_each_member's_sign": {"agree": 4, "disagree": 0}, "on_each_pair's_order": {"agree": 6, "disagree": 0}, "mean_difference": 0.0275, "mean_absolute_difference_as_percent_of_the_mean_size": 1.6, "mean_absolute_difference_in_changes_between_members_as_percent_of_their_mean_size": 3.7}}}, {"quantity": "the wurtzite phase's d33 with its plane clamped, in pm/V", "methods_and_checks": ["DFT, for one domain at 0 K, from structures that the learned potential PET-MAD proposed. Each functional has its own relaxations. Against measurements, the constants d of stress-free cells in r²SCAN+rVV10 had errors of −22 to +28% (9 values) in AlN and its alloys."], "members": [{"member": "Hf", "r²SCAN+rVV10": 5.22, "r²SCAN": 5.01, "PBEsol": 6.04, "LDA": 6.03, "HSE06": 5.34}, {"member": "Zr", "r²SCAN+rVV10": 6.53, "r²SCAN": 6.47, "PBEsol": 7.58, "LDA": 7.36, "HSE06": 6.79}, {"member": "Si", "r²SCAN+rVV10": 4.04, "r²SCAN": 3.92, "PBEsol": 4.66, "LDA": 4.62, "HSE06": 4.14}, {"member": "Ge", "r²SCAN+rVV10": 4.25, "r²SCAN": 4.13, "PBEsol": 4.9, "LDA": 4.86, "HSE06": 4.38}], "agreement": {"margin": 0.05, "all methods": {"on_each_member's_sign": {"agree": 4, "disagree": 0}, "on_each_pair's_order": {"agree": 6, "disagree": 0}}, "r²SCAN against r²SCAN+rVV10": {"on_each_member's_sign": {"agree": 4, "disagree": 0}, "on_each_pair's_order": {"agree": 6, "disagree": 0}, "mean_difference": -0.128, "mean_absolute_difference_as_percent_of_the_mean_size": 2.5, "mean_absolute_difference_in_changes_between_members_as_percent_of_their_mean_size": 5.3}, "PBEsol against r²SCAN+rVV10": {"on_each_member's_sign": {"agree": 4, "disagree": 0}, "on_each_pair's_order": {"agree": 6, "disagree": 0}, "mean_difference": 0.785, "mean_absolute_difference_as_percent_of_the_mean_size": 15.7, "mean_absolute_difference_in_changes_between_members_as_percent_of_their_mean_size": 17.3}, "LDA against r²SCAN+rVV10": {"on_each_member's_sign": {"agree": 4, "disagree": 0}, "on_each_pair's_order": {"agree": 6, "disagree": 0}, "mean_difference": 0.708, "mean_absolute_difference_as_percent_of_the_mean_size": 14.1, "mean_absolute_difference_in_changes_between_members_as_percent_of_their_mean_size": 11.3}, "HSE06 against r²SCAN+rVV10": {"on_each_member's_sign": {"agree": 4, "disagree": 0}, "on_each_pair's_order": {"agree": 6, "disagree": 0}, "mean_difference": 0.152, "mean_absolute_difference_as_percent_of_the_mean_size": 3.0, "mean_absolute_difference_in_changes_between_members_as_percent_of_their_mean_size": 5.8}}}, {"quantity": "the wurtzite phase's thickness coupling kt², in %", "methods_and_checks": ["DFT, for one domain at 0 K, from structures that the learned potential PET-MAD proposed. Each functional has its own relaxations. Against measurements, the coupling of stress-free cells in r²SCAN+rVV10 had errors of −4 to +94% (7 values) in AlN and its alloys."], "members": [{"member": "Hf", "r²SCAN+rVV10": 9.1, "r²SCAN": 8.5, "PBEsol": 10.2, "LDA": 10.8, "HSE06": 9.5}, {"member": "Zr", "r²SCAN+rVV10": 11.7, "r²SCAN": 11.4, "PBEsol": 13.0, "LDA": 13.2, "HSE06": 12.3}, {"member": "Si", "r²SCAN+rVV10": 6.9, "r²SCAN": 6.5, "PBEsol": 7.8, "LDA": 8.1, "HSE06": 7.1}, {"member": "Ge", "r²SCAN+rVV10": 7.0, "r²SCAN": 6.6, "PBEsol": 7.8, "LDA": 8.2, "HSE06": 7.3}], "agreement": {"margin": 0.15, "all methods": {"on_each_member's_sign": {"agree": 4, "disagree": 0}, "on_each_pair's_order": {"agree": 5, "disagree": 0, "too_close_to_tell": 1}}, "r²SCAN against r²SCAN+rVV10": {"on_each_member's_sign": {"agree": 4, "disagree": 0}, "on_each_pair's_order": {"agree": 5, "disagree": 0, "too_close_to_tell": 1}, "mean_difference": -0.425, "mean_absolute_difference_as_percent_of_the_mean_size": 4.9, "mean_absolute_difference_in_changes_between_members_as_percent_of_their_mean_size": 5.5}, "PBEsol against r²SCAN+rVV10": {"on_each_member's_sign": {"agree": 4, "disagree": 0}, "on_each_pair's_order": {"agree": 5, "disagree": 0, "too_close_to_tell": 1}, "mean_difference": 1.02, "mean_absolute_difference_as_percent_of_the_mean_size": 11.8, "mean_absolute_difference_in_changes_between_members_as_percent_of_their_mean_size": 10.3}, "LDA against r²SCAN+rVV10": {"on_each_member's_sign": {"agree": 4, "disagree": 0}, "on_each_pair's_order": {"agree": 5, "disagree": 0, "too_close_to_tell": 1}, "mean_difference": 1.4, "mean_absolute_difference_as_percent_of_the_mean_size": 16.1, "mean_absolute_difference_in_changes_between_members_as_percent_of_their_mean_size": 10.9}, "HSE06 against r²SCAN+rVV10": {"on_each_member's_sign": {"agree": 4, "disagree": 0}, "on_each_pair's_order": {"agree": 5, "disagree": 0, "too_close_to_tell": 1}, "mean_difference": 0.375, "mean_absolute_difference_as_percent_of_the_mean_size": 4.3, "mean_absolute_difference_in_changes_between_members_as_percent_of_their_mean_size": 7.9}}}, {"quantity": "the wurtzite phase's C33, in GPa", "methods_and_checks": ["DFT, for one domain at 0 K, from structures that the learned potential PET-MAD proposed. Each functional has its own relaxations. Against measurements, the stiffness of stress-free cells in r²SCAN+rVV10 had errors of −16 to +14% (19 values) in AlN and its alloys."], "members": [{"member": "Hf", "r²SCAN+rVV10": 327.0, "r²SCAN": 328.0, "PBEsol": 298.0, "LDA": 311.0, "HSE06": 323.0}, {"member": "Zr", "r²SCAN+rVV10": 319.0, "r²SCAN": 318.0, "PBEsol": 290.0, "LDA": 305.0, "HSE06": 314.0}, {"member": "Si", "r²SCAN+rVV10": 374.0, "r²SCAN": 374.0, "PBEsol": 343.0, "LDA": 359.0, "HSE06": 370.0}, {"member": "Ge", "r²SCAN+rVV10": 367.0, "r²SCAN": 367.0, "PBEsol": 337.0, "LDA": 352.0, "HSE06": 363.0}], "agreement": {"margin": 1.5, "all methods": {"on_each_member's_sign": {"agree": 4, "disagree": 0}, "on_each_pair's_order": {"agree": 6, "disagree": 0}}, "r²SCAN against r²SCAN+rVV10": {"on_each_member's_sign": {"agree": 4, "disagree": 0}, "on_each_pair's_order": {"agree": 6, "disagree": 0}, "mean_difference": 0.0, "mean_absolute_difference_as_percent_of_the_mean_size": 0.1, "mean_absolute_difference_in_changes_between_members_as_percent_of_their_mean_size": 2.9}, "PBEsol against r²SCAN+rVV10": {"on_each_member's_sign": {"agree": 4, "disagree": 0}, "on_each_pair's_order": {"agree": 6, "disagree": 0}, "mean_difference": -29.8, "mean_absolute_difference_as_percent_of_the_mean_size": 8.6, "mean_absolute_difference_in_changes_between_members_as_percent_of_their_mean_size": 3.4}, "LDA against r²SCAN+rVV10": {"on_each_member's_sign": {"agree": 4, "disagree": 0}, "on_each_pair's_order": {"agree": 6, "disagree": 0}, "mean_difference": -15.0, "mean_absolute_difference_as_percent_of_the_mean_size": 4.3, "mean_absolute_difference_in_changes_between_members_as_percent_of_their_mean_size": 2.9}, "HSE06 against r²SCAN+rVV10": {"on_each_member's_sign": {"agree": 4, "disagree": 0}, "on_each_pair's_order": {"agree": 6, "disagree": 0}, "mean_difference": -4.25, "mean_absolute_difference_as_percent_of_the_mean_size": 1.2, "mean_absolute_difference_in_changes_between_members_as_percent_of_their_mean_size": 1.5}}}]}